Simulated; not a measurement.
{"formula": "CeCo4B", "space_group": "P6/mmm", "property": "Bader charges", "method": {"name": "r²SCAN, with Bader's analysis of the density", "program": "our DFT code", "known_error": "In our tests on over 100 crystals, our DFT code's and VASP's mean charges of an element differed by 0.01 e in the median, and by about 0.3 e at most, in perchlorates, where our DFT code's match a calculation with all the electrons."}, "notes": ["A Bader charge is not an oxidation state: in a salt it's usually smaller, and in an alloy it also counts how the atoms share the space.", "Our own script averages the atoms' charges, and gives any maximum of the density on a bond between two like atoms of a non-metal or metalloid to those atoms.", "Electrons between the atoms, as in an electride, count as an atom's unless the density has a maximum there.", "The remaining notes are on the crystal's structure and ground state.", "r²SCAN leaves the 4f electron of trivalent Ce at the Fermi level, which can make an insulator a metal. A partly filled 4f shell has several states in r²SCAN, and a calculation can end in one that is up to 0.1 eV per atom above the lowest. r²SCAN puts the magnetic metals Cr, Fe and Co too low in energy beside many of their compounds, so one that has been made can seem unstable, most of all where that element is among its competing phases.", "r²SCAN can give a metal moments that are too large, or that the real one lacks, and can choose the wrong order."], "structure": {"cell": {"a": 5.045, "c": 6.731}, "sites": [["Ce", "1a", 0, 0, 0], ["Ce", "1b", 0, 0, 0.5], ["Co", "2c", "1/3", "2/3", 0], ["Co", "6i", 0.5, 0, 0.2895], ["B", "2d", "1/3", "2/3", 0.5]], "relaxed_in": "r²SCAN", "starting_structure": "a measured one from the Crystallography Open Database"}, "values": {"mean_charges_e": {"Ce": 1.36, "Co": -0.22, "B": -0.48}, "mean_basin_volumes_Å3": {"Ce": 17.8, "Co": 12.1, "B": 7.9}}, "ground_state": {"method": "r²SCAN", "program": "our DFT code", "energy_above_hull_meV_per_atom": 40, "magnetic_order": "ferrimagnetic"}, "run_times": {"this_property": ["Our DFT code, r²SCAN single point with Bader charges (12 atoms, 800 k-points, spin-polarised): 29 s on 16 vCPUs (AMD EPYC)."]}}